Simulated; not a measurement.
{"formula": "BaMg5", "space_group": "P6/mmm", "property": "optical response and colour of a metal", "method": {"name": "r²SCAN", "program": "dft", "known_error": "In our tests on 21 metals, its reflectance near 633 nm missed the measured one by 4 percentage points in the median, but by 19 to 28 in copper, TiN and AuAl₂, and in an earlier test by 38 in VN."}, "notes": ["The spectrum is that of independent particles, without local fields or spin–orbit coupling. The free electrons' damping isn't calculated, but taken as 0.1 eV. The transitions between bands are smeared by 0.1 eV, and their lifetimes, which would smooth peaks and dips, are left out.", "A reflectance is a flat surface's at normal incidence, and the colour is that of its mirror reflection in daylight. They and ε are means over polarisations. The film is free-standing and has that mean ε, and the sunlight is AM1.5G. The sphere is far smaller than the wavelength, and a value for a range is a mean over photon energy.", "The lowest plasmon is taken as the first energy at which ε₁ rises through zero with an ε₂ under 2, or under 5 if that zero is sharp. The strongest peak of energy loss can lie far higher. Over 8 eV ε₁ often grazes zero, so the plasmon can be many eV wide, and another zero could have counted. Its energy hasn't been tested against measurement."], "caution": "The crystal's structure or ground state is in some doubt; see the notes after the results.", "structure": {"cell": {"a": 6.32, "c": 5.068}, "sites": [["Ba", "1a", 0, 0, 0], ["Mg", "2c", "1/3", "2/3", 0], ["Mg", "3g", 0.5, 0, 0.5]], "relaxed_in": "r²SCAN", "starting_structure": "a calculated one from the Open Quantum Materials Database"}, "values": {"unscreened_plasma_energy_of_free_electrons_eV": 4.38, "least_unscreened_plasma_energy_over_polarisations_eV": 4.13, "polarisation_of_plasmon_and_onset": "along c", "lowest_plasmon_eV": 9.43, "interband_onset_eV": null, "reflectance_percent": {"450 nm": 72, "550 nm": 74, "633 nm": 74, "650 nm": 74}, "permittivity_at_633_nm": {"ε1": -17, "ε2": 18}, "interband_ε2": {"0.5 eV": 51, "0.75 eV": 34, "1 eV": 32, "1.25 eV": 34, "1.5 eV": 33, "2 eV": 16, "3 eV": 6.0, "5 eV": 1.3}, "plasmonic_quality_−ε1/ε2_at_633_nm": 0.99, "colour_CIELAB": {"L*": 89, "a*": 0, "b*": 1, "C*": 2}, "sunlight_absorbed_by_an_opaque_piece_percent": 29, "daylight_through_a_10_nm_film_percent": 27, "width_of_hyperbolic_range_eV": 0.0, "absorption_of_a_small_sphere_in_water_um2_per_um3": {"400 to 700 nm": 17, "700 to 1350 nm": 4.1}, "mean_interband_ε2_from_800_to_2500_nm": 35}, "ground_state": {"method": "r²SCAN", "program": "dft", "energy_above_hull_meV_per_atom": 7, "magnetic_order": "none"}, "notes_on_the_results": {"notes": ["The free electrons' plasma energy is 4.38 eV (4.1 across c and 4.8 along c). The plasmon is given for light polarised along c, where the crystal conducts best. With the transitions between bands, the lowest plasmon lies at 9.43 eV, where that polarisation's ε₁ rises through zero and ε₂, with the free electrons' part, is 0.17.", "For light polarised along c, the ε₂ of the transitions between bands is already over 1 at 0.3 eV, the lowest energy that is looked at, so no onset is given. A clear window, in which it stays under 1 just above the plasmon, is looked for only where the plasmon lies under 5 eV.", "At 633 nm, depending on the polarisation, it reflects 72% across c and 78% along c, a contrast of 5 points by the unrounded values.", "Between 0.5 and 5 eV, a small sphere of it in water absorbs with its most prominent peak at 4.94 eV, where its cross-section for each volume is 352 μm² per μm³ and ε is −3.1 + 1.2i. The sphere's plasmon needs ε₁ near −3.5 and a small ε₂.", "The remaining notes are on the crystal's structure and ground state.", "Learned potentials relaxed some other structures of this formula and put them higher, and DFT didn't calculate them, so one may still be lower."]}, "run_times": {"this_property": ["r²SCAN single point with independent-particle optics (6 atoms, 441 k-points, 84 bands, k·p interpolation between the k-points): 38 s on 4 vCPUs (AMD EPYC)."]}}